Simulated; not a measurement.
{"formula": "MgO", "crystal": "MgO", "space_group": "Fm-3m", "property": "how much a point defect lowers the lattice thermal conductivity", "of": {"defect": "Re on Mg's site", "site": "4a (0, 0, 0)", "charge": -1, "unpaired_electrons": 0, "guest's_distance_from_that_site_in_r²SCAN_Å": 0.0, "masses_amu": {"Re": 186.2, "Mg": 24.3}, "1e20_per_cm3_as_percent_of_the_atoms": 0.092}, "series": ["Defects on Mg's site in MgO, at a charge of −1, as scatterers of heat", "Re on Mg's site in MgO, at each charge, as a scatterer of heat", "Re on Mg's site in different crystals, at a charge of −1, as a scatterer of heat"], "method": {"programs": "VASP 6.6.1 for the forces, phono3py 4.13 for three-phonon scattering and the Boltzmann equation, FourPhonon 1.3 for four-phonon scattering, and our own scripts for the sum over the three lowest branches, isotope scattering (by Tamura's formula), relaxations, force constants and T-matrix", "steps": ["The defect's spin and starting structure were taken from a separate search of ours in VASP, among several structures. By that search's energies in r²SCAN, set against HSE06's band edges, this is its stable charge for Fermi levels from 5.51 to 6.54 eV above the valence-band top, in a gap of 6.54 eV.", "It was relaxed in r²SCAN in supercells of 64 and 216 sites, and from r²SCAN's structure in HSE06 and in PBEsol in 64, each at that method's own lattice constants, in a uniform background charge. Since one k-point can distort a defect in the small supercell, r²SCAN relaxed it there with 4 symmetric ones, and the force that one alone then leaves was taken out of the other two methods' relaxations. Its distances and stretching constants are given for the large supercell in r²SCAN, and for the small one in the other two.", "In each of those, force constants were calculated for the guest and its first neighbours, and for any far-moved or spin-bearing atoms and their neighbours, by moves of ±0.02 Å, with symmetry used for equivalent atoms. In r²SCAN's small supercell that was done for the nearest 19 atoms, out to about the second neighbours, and every method takes the outer ones' part from there. HSE06 and PBEsol take the change from the small supercell to the large one from r²SCAN. Further out, to about 8 Å, the change in the force constants comes from the defect's strain and the pure crystal's third-order constants.", "Each phonon's rate of scattering is the T-matrix's, which holds to all orders for one defect in an endless crystal (after Mingo and others, 2010). It's averaged over the defect's orientations, multiplied by the concentration, and added to the phonon's other rates. A rate that is given for a frequency is a weighted mean over the phonons within about 12% of it, each scaled to it as the fourth power (or within about 20% and as the square, for the pure crystal's). So near a sharp resonance it can be far from the rate at that very frequency. Mass and bonds interfere, so their separate parts don't add up to the whole. A resonance here is a frequency at which one scattering channel's phase shift rises through an odd multiple of π/2, where that channel scatters as strongly as it can. It may be sharp or very broad, and is counted only if the shift goes on by at least 0.1π before it falls back. The shifts are found with the crystal's spectrum smoothed over about 0.2% of its highest frequency, so a resonance that needs a sharper feature of that spectrum, such as a flat band's edge, isn't counted. In 200 tests on coarser grids of frequencies and wavevectors, 96% gave the same result within 3%. In the others the lowest resonance moved by up to 60%, or was found on only one grid.", "The pure crystal was relaxed in each method, at 0 K and with no thermal expansion. HSE06's was relaxed in r²SCAN with the hybrid's change in the forces and stress added, as found in a supercell of 64 atoms.", "Its harmonic force constants come from moving each atom by ±0.02 Å, in r²SCAN in a supercell of 216 atoms. HSE06's and PBEsol's are those, plus the method's own difference from r²SCAN in 64 atoms. Each supercell has one k-point, away from Γ, and a cutoff of 420 eV. The dipoles' long-range part has VASP's Born charges in PBEsol, and the electronic permittivity in r²SCAN from our DFT code. It's multiplied by 1.01 in HSE06 and 0.92 in PBEsol, as fitted to their distant force constants.", "Its third- and fourth-order constants were fitted to the forces in small, randomly shaken supercells, in r²SCAN and in PBEsol. HSE06 has no fit of its own. It takes r²SCAN's, with the third order multiplied by 0.98, the ratio of the two methods' cubic forces in one shaken supercell.", "The conductivity is the lattice's alone, with three-phonon, four-phonon and natural isotope scattering, and is a mean over directions unless one is named. Relaxation times were summed over a mesh of 29,791 wavevectors, except in the three lowest branches, which our own script summed over 6,000 distinct ones that crowd towards Γ. There the three- and four-phonon rates are interpolated, with the three-phonon ones near Γ calculated on meshes two and four times as fine. For longer waves than were calculated, both are taken to fall as the square of the frequency. What the full solution of the Boltzmann equation adds to the relaxation times' result was taken from a mesh of 9,261 wavevectors, and the tunnelling between branches was added."], "known_error": "This method missed our pass mark against measurements at 300 K. For 11 impurities that give few free carriers, r²SCAN's added thermal resistivity is typically off by a factor of 1.6, either way, where the mark was 1.5. The worst three are off by 2.5 to 3, and the conductivity itself typically by 22%. Of 21 pairs of their samples that differ clearly, 15 are in the right order. A twelfth impurity gave no result. No oxide is in that check. It's much worse for dopants that give free carriers. For five in Si, 3C-SiC and GaN, the measured added resistivity is typically four times r²SCAN's, and can be far more, probably because the carriers' own scattering is left out. So these values aren't those of a crystal with that many free carriers. The change in the force constants is cut off beyond the nearest atoms, in every method alike. Against r²SCAN's own forces for a frozen sound wave, on ten dopants, that put the bonds' part of the scattering off by about 10% in the middle of the acoustic band, and by a typical factor of 1.5 (2.7 at worst) at the lowest frequencies tested, either way. Against published calculations of 12 defects, r²SCAN's added resistivity is within 40% for nine. For three shallow dopants it's about two to four times smaller than theirs, which we haven't explained."}, "results": {"r²SCAN": {"mean_conductivity_at_300_K_without_free_carriers_W_per_m_K": {"pure": 50.4, "1e17 per cm³": 50.3, "1e18 per cm³": 49.7, "1e19 per cm³": 45.5, "1e20 per cm³": 30.0, "1e21 per cm³": 10.7}, "defects_per_cm3_that_lower_it_by": {"a tenth": 1.1e+19, "half": 1.7e+20}, "with_1e20_defects_per_cm3": {"fall_at_300_K_percent": 40, "added_thermal_resistivity_at_300_K_m_K_per_kW": 14, "conductivity_at_300_K_with_part_of_the_scattering_W_per_m_K": {"the change of mass alone": 39.2, "the change of the bonds alone": 34.9}, "other_conductivities_W_per_m_K": {"at 200 K": {"pure": 81.8, "with_defects": 38.3}, "at 400 K": {"pure": 36.0, "with_defects": 24.2}, "at 600 K": {"pure": 22.3, "with_defects": 16.9}, "with boundaries that limit free paths to 20 nm, at 300 K": {"pure": 19.7, "with_defects": 15.1}, "with boundaries that limit free paths to 100 nm, at 300 K": {"pure": 32.9, "with_defects": 21.3}, "with boundaries that limit free paths to 1000 nm, at 300 K": {"pure": 44.2, "with_defects": 26.0}}, "below_which_half_of_the_heat_is_carried_by_relaxation_times_at_300_K": {"frequency_THz": {"pure": 6.9}, "free_path_nm": {"pure": 33}}, "mean_scattering_rates_of_phonons_at_300_K_per_ns": {"2 THz": {"by_the_defects": 7.1, "by_their_mass_alone": 9.9, "by_their_bonds_alone": 1.1, "in_the_pure_crystal": 55}, "3 THz": {"by_the_defects": 69, "by_their_mass_alone": 420, "by_their_bonds_alone": 6.4, "in_the_pure_crystal": 140}, "4 THz": {"by_the_defects": 420, "by_their_mass_alone": 200, "by_their_bonds_alone": 26, "in_the_pure_crystal": 300}, "6 THz": {"by_the_defects": 220, "by_their_mass_alone": 47, "by_their_bonds_alone": 140, "in_the_pure_crystal": 330}, "8 THz": {"by_the_defects": 120, "by_their_mass_alone": 27, "by_their_bonds_alone": 120, "in_the_pure_crystal": 370}, "12 THz": {"by_the_defects": 140, "by_their_mass_alone": 22, "by_their_bonds_alone": 150, "in_the_pure_crystal": 540}}}, "lowest_resonance": {"frequency_THz": 4.3}, "the_guest's_neighbours": [{"to": "6 O", "distance_Å": 2.25, "stretching_constant_eV_per_Å2": 8.4}], "Mg's_neighbours_in_the_pure_crystal": [{"to": "6 O", "distance_Å": 2.1, "stretching_constant_eV_per_Å2": 1.4}], "principal_stiffnesses_against_moving_that_atom_alone_eV_per_Å2": {"Re": [24.6, 24.6, 24.6], "Mg in the pure crystal": [12.3, 12.3, 12.3]}}, "HSE06": {"mean_conductivity_at_300_K_without_free_carriers_W_per_m_K": {"pure": 51.2, "1e17 per cm³": 51.2, "1e18 per cm³": 50.6, "1e19 per cm³": 46.5, "1e20 per cm³": 30.9, "1e21 per cm³": 11.1}, "defects_per_cm3_that_lower_it_by": {"a tenth": 1.1e+19, "half": 1.7e+20}, "with_1e20_defects_per_cm3": {"fall_at_300_K_percent": 40, "added_thermal_resistivity_at_300_K_m_K_per_kW": 13, "conductivity_at_300_K_with_part_of_the_scattering_W_per_m_K": {"the change of mass alone": 39.6, "the change of the bonds alone": 37.0}, "other_conductivities_W_per_m_K": {"at 200 K": {"pure": 83.3, "with_defects": 39.5}, "at 400 K": {"pure": 36.7, "with_defects": 24.9}, "at 600 K": {"pure": 22.6, "with_defects": 17.3}, "with boundaries that limit free paths to 20 nm, at 300 K": {"pure": 19.8, "with_defects": 15.4}, "with boundaries that limit free paths to 100 nm, at 300 K": {"pure": 33.2, "with_defects": 21.8}, "with boundaries that limit free paths to 1000 nm, at 300 K": {"pure": 44.8, "with_defects": 26.7}}, "below_which_half_of_the_heat_is_carried_by_relaxation_times_at_300_K": {"frequency_THz": {"pure": 6.8}, "free_path_nm": {"pure": 34}}, "mean_scattering_rates_of_phonons_at_300_K_per_ns": {"2 THz": {"by_the_defects": 7.1, "by_their_mass_alone": 10, "by_their_bonds_alone": 0.85, "in_the_pure_crystal": 53}, "3 THz": {"by_the_defects": 69, "by_their_mass_alone": 430, "by_their_bonds_alone": 4.9, "in_the_pure_crystal": 130}, "4 THz": {"by_the_defects": 400, "by_their_mass_alone": 200, "by_their_bonds_alone": 18, "in_the_pure_crystal": 290}, "6 THz": {"by_the_defects": 190, "by_their_mass_alone": 47, "by_their_bonds_alone": 110, "in_the_pure_crystal": 330}, "8 THz": {"by_the_defects": 120, "by_their_mass_alone": 27, "by_their_bonds_alone": 110, "in_the_pure_crystal": 370}, "12 THz": {"by_the_defects": 140, "by_their_mass_alone": 22, "by_their_bonds_alone": 150, "in_the_pure_crystal": 540}}}, "lowest_resonance": {"frequency_THz": 4.3}, "the_guest's_neighbours": [{"to": "6 O", "distance_Å": 2.24, "stretching_constant_eV_per_Å2": 8.9}], "Mg's_neighbours_in_the_pure_crystal": [{"to": "6 O", "distance_Å": 2.1, "stretching_constant_eV_per_Å2": 1.3}], "principal_stiffnesses_against_moving_that_atom_alone_eV_per_Å2": {"Re": [24.6, 24.6, 24.6], "Mg in the pure crystal": [12.3, 12.3, 12.3]}}, "PBEsol": {"mean_conductivity_at_300_K_without_free_carriers_W_per_m_K": {"pure": 50.5, "1e17 per cm³": 50.5, "1e18 per cm³": 49.9, "1e19 per cm³": 45.7, "1e20 per cm³": 29.8, "1e21 per cm³": 10.4}, "defects_per_cm3_that_lower_it_by": {"a tenth": 1e+19, "half": 1.6e+20}, "with_1e20_defects_per_cm3": {"fall_at_300_K_percent": 41, "added_thermal_resistivity_at_300_K_m_K_per_kW": 14, "conductivity_at_300_K_with_part_of_the_scattering_W_per_m_K": {"the change of mass alone": 39.3, "the change of the bonds alone": 34.7}, "other_conductivities_W_per_m_K": {"at 200 K": {"pure": 81.1, "with_defects": 37.6}, "at 400 K": {"pure": 36.2, "with_defects": 24.1}, "at 600 K": {"pure": 22.3, "with_defects": 16.8}, "with boundaries that limit free paths to 20 nm, at 300 K": {"pure": 20.0, "with_defects": 15.2}, "with boundaries that limit free paths to 100 nm, at 300 K": {"pure": 33.5, "with_defects": 21.5}, "with boundaries that limit free paths to 1000 nm, at 300 K": {"pure": 44.8, "with_defects": 26.1}}, "below_which_half_of_the_heat_is_carried_by_relaxation_times_at_300_K": {"frequency_THz": {"pure": 6.9}, "free_path_nm": {"pure": 30}}, "mean_scattering_rates_of_phonons_at_300_K_per_ns": {"2 THz": {"by_the_defects": 7.9, "by_their_mass_alone": 12, "by_their_bonds_alone": 1.1, "in_the_pure_crystal": 55}, "3 THz": {"by_the_defects": 79, "by_their_mass_alone": 500, "by_their_bonds_alone": 6.7, "in_the_pure_crystal": 150}, "4 THz": {"by_the_defects": 410, "by_their_mass_alone": 170, "by_their_bonds_alone": 29, "in_the_pure_crystal": 290}, "6 THz": {"by_the_defects": 220, "by_their_mass_alone": 45, "by_their_bonds_alone": 150, "in_the_pure_crystal": 310}, "8 THz": {"by_the_defects": 120, "by_their_mass_alone": 25, "by_their_bonds_alone": 120, "in_the_pure_crystal": 350}, "12 THz": {"by_the_defects": 140, "by_their_mass_alone": 20, "by_their_bonds_alone": 150, "in_the_pure_crystal": 550}}}, "lowest_resonance": {"frequency_THz": 4.2}, "the_guest's_neighbours": [{"to": "6 O", "distance_Å": 2.24, "stretching_constant_eV_per_Å2": 8.3}], "Mg's_neighbours_in_the_pure_crystal": [{"to": "6 O", "distance_Å": 2.1, "stretching_constant_eV_per_Å2": 1.3}], "principal_stiffnesses_against_moving_that_atom_alone_eV_per_Å2": {"Re": [23.9, 23.9, 23.9], "Mg in the pure crystal": [11.8, 11.8, 11.8]}}}, "agreement": "At 300 K, 1e20 of these defects per cm³ lower the mean conductivity by 40% in r²SCAN, 40% in HSE06 and 41% in PBEsol. So the methods agree closely on the added resistivity, whose largest value is 1.07 times the smallest. Beside that of the Mg that it replaces, the guest's mean stiffness is 100% higher in r²SCAN, 101% higher in HSE06 and 102% higher in PBEsol. In r²SCAN and PBEsol the change of the bonds alone scatters more than that of mass; in HSE06 the changes of mass and of the bonds scatter about equally. The lowest resonance is at 4.3 THz in r²SCAN, 4.3 THz in HSE06 and 4.2 THz in PBEsol.", "structure": {"host": {"cell_in_Å": {"r²SCAN": {"a": 4.193}, "HSE06": {"a": 4.197}, "PBEsol": {"a": 4.208}}, "sites_in_r²SCAN": [["Mg", "4a", 0.0, 0.0, 0.0], ["O", "4b", 0.5, 0.5, 0.5]], "starting_structure": "a measured one from the Crystallography Open Database"}, "the_guest's_place_in_r²SCAN_as_fractions_of_the_cell": [0.0, 0.0, 0.0], "nearby_atoms_in_r²SCAN_in_Å_from_the_guest_with_x_along_a_and_y_in_the_plane_of_a_and_b": [["Re", 0.0, 0.0, 0.0], ["O", 0.0, 0.0, 2.25], ["O", 0.0, 2.25, 0.0], ["O", -2.25, 0.0, 0.0], ["O", 2.25, 0.0, 0.0], ["O", 0.0, -2.25, 0.0], ["O", 0.0, 0.0, -2.25], ["Mg", 2.07, 2.07, 0.0], ["Mg", -2.07, -2.07, 0.0], ["Mg", -2.07, 0.0, -2.07], ["Mg", 0.0, 2.07, -2.07], ["Mg", 2.07, 0.0, 2.07], ["Mg", 0.0, -2.07, 2.07], ["Mg", 2.07, -2.07, 0.0], ["Mg", 0.0, -2.07, -2.07], ["Mg", 2.07, 0.0, -2.07], ["Mg", -2.07, 2.07, 0.0], ["Mg", -2.07, 0.0, 2.07], ["Mg", 0.0, 2.07, 2.07]]}, "notes": {"on all the methods": ["These values are for this defect alone, spread at random, with no clusters or precipitates. The higher concentrations may be far more than the crystal can dissolve.", "A charged defect comes with free carriers or with other defects that balance its charge, and their own scattering is left out, as is any heat that carriers conduct. For a shallow dopant, the free carriers can scatter more than the dopant does.", "The charge's pull on the ions is included only within the supercell. In 16 tests in r²SCAN, carrying it on to 11 Å by Coulomb's law typically raised the added resistivity by about 10% (from −4 to +21%), so it's probably a little low here, unless other charges screen that pull. The rates at the lowest frequencies typically rose by half, and at most nearly threefold, while some others fell. In 56 more tests it moved the lowest resonance by over 10% in about a tenth, and at most by a factor of two.", "Spin–orbit coupling is left out.", "In r²SCAN, the added resistivity at 1e20 per cm³ changes by 0.8% without the finest mesh of wavevectors, by relaxation times, and by 0.14% if the second neighbours' own force constants come from the strain alone.", "The pure crystal's own force constants and scattering rates were calculated once beforehand, in 138 core-hours, which the runs below leave out.", "VASP prints its BRMIX warning once in a charged cell's first, rough run, since that starts from neutral atoms' density. That one is harmless."]}, "run_times": ["r²SCAN relaxation in VASP, 3 runs (64 to 216 atoms): 366 to 1,737 s each on 32 vCPUs (AMD EPYC, Intel Xeon).", "r²SCAN relaxation in VASP (64 atoms): 46 s on 16 vCPUs (Intel Xeon).", "r²SCAN force constants in VASP (64 atoms): 502 s on 16 vCPUs (Intel Xeon).", "the change in the force constants, and the supercell's stability, 4 runs: 2 s each on 4 vCPUs (AMD EPYC, Intel Xeon).", "r²SCAN force constants in VASP (216 atoms): 5,845 s on 32 vCPUs (AMD EPYC).", "the T-matrix, and the Boltzmann equation in phono3py, 3 runs: 407 to 462 s each on 16 vCPUs (AMD EPYC, Intel Xeon).", "the scattering's phase shifts, for any resonances, 3 runs: 89 to 133 s each on 16 vCPUs (AMD EPYC).", "HSE06 relaxation in VASP (64 atoms): 1,137 s on 16 vCPUs (AMD EPYC).", "HSE06 force constants in VASP (64 atoms): 3,506 s on 16 vCPUs (AMD EPYC).", "PBEsol relaxation in VASP (64 atoms): 59 s on 16 vCPUs (Intel Xeon).", "PBEsol force constants in VASP (64 atoms): 186 s on 16 vCPUs (Intel Xeon)."]}